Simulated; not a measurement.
{"formula": "Sr3Sn4Sb", "space_group": "I4/mcm", "property": "Mössbauer parameters", "of": {"nucleus": "121Sb"}, "method": {"name": "r²SCAN", "program": "dft", "known_error": "In our tests its isomer shifts missed 16 measured ones by 0.5 mm/s on average, and its quadrupole couplings missed 83 measured ones of various elements, three of them Sb's, by 10% in the median."}, "notes": ["The parameters are for atoms at rest. Velocities are for the γ ray of 37.13 keV. The coupling is eQVzz, for the ground level's tabulated quadrupole moment Q of −543 mb (Stone, IAEA, INDC(NDS)-0833, 2021).", "The isomer shift is against InSb, from the density at the nucleus by a straight line that is fitted to the measured shifts of 16 sites. In our tests that line put InSb itself at +0.47 mm/s, and not at zero. How well it ranks similar crystals hasn't been tested.", "Spin–orbit coupling is left out, which can move the gradients at and beside Sn and Sb. In our tests it moved some heavy elements' by next to nothing, and Bi's in Bi₂Se₃ by over half.", "The remaining notes are on the crystal's structure and ground state.", "r²SCAN puts grey tin, the reference for Sn, about 0.1 eV per atom too far below white tin, the metal (against the real difference in Mehl et al., arXiv:2010.07168). So a metal's formation energy can be about 0.1 eV too high for each Sn atom, as our fit to measured intermetallics also finds, with a wide scatter. That changes its energy above the hull only where elemental Sn is a competing phase."], "caution": "Some of these results are doubtful; see the notes after them.", "structure": {"cell": {"a": 8.968, "c": 12.803}, "sites": [["Sr", "4a", 0, 0, 0.25], ["Sr", "8h", 0.1666, 0.6666, 0], ["Sn", "16l", 0.1435, 0.6435, 0.3072], ["Sb", "4c", 0, 0, 0]], "relaxed_in": "r²SCAN", "starting_structure": "a calculated one, made by putting other elements into a structure from the Materials Project or the Crystallography Open Database and relaxing it with the learned potential PET-OMat"}, "values": {"sites": {"Sb": {"isomer_shift_mm_per_s": 0.47, "quadrupole_coupling_mm_per_s": -1.41, "Vzz_1e21_V_per_m2": 3.22, "asymmetry": 0, "Vzz_axis": "along c (towards a neighbouring Sr)"}}}, "ground_state": {"method": "r²SCAN", "program": "dft", "energy_above_hull_meV_per_atom": 14, "magnetic_order": "none"}, "notes_on_the_results": {"notes": ["At Sb, a coarser mesh of k-points changes the quadrupole coupling by 0.15 mm/s.", "By Löwdin's projections, Sb's valence shell holds 1.51 s and 3.82 p electrons, of which the p orbital along the axis of Vzz holds 1.24 electrons, and the two across it 1.29 each on average. These counts move charge from anions to cations, so they compare only between sites with like neighbours, and to about 0.03 electron. In our tests an imbalance of under 0.2 electron followed the gradient poorly. In a few test crystals an s electron was worth about −19 mm/s of shift, and a p electron +1."]}, "run_times": {"this_property": ["r²SCAN single point with electric field gradients, 2 runs (16 atoms): 11 s (200 k-points) and 15 s (7×7×7 k-mesh) on 16 vCPUs (AMD EPYC).", "r²SCAN single point (16 atoms, 200 k-points): 19 s on 16 vCPUs (AMD EPYC).", "Together these used 12 vCPU-minutes."]}}